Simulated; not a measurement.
{"formula": "CeCr2IO8", "space_group": "Cmmm", "property": "orbital make-up of the electronic states", "method": {"name": "r²SCAN, with Löwdin's projections of the states", "program": "our DFT code", "known_error": "In our tests on 61 crystals, our DFT code and VASP agreed within 0.05 eV on a centre and 1 point on a share nine times in ten, but another choice of orbitals often changes a share by 10 to 60% of itself, and typically moves a centre by 0.1 eV, or by 0.3 for an early metal's d and 0.7 for a metal's p."}, "notes": ["Our DFT code projects the states on free atoms' orbitals, made orthogonal by Löwdin's method, and our own script averages over energy, so counts and shares are approximate.", "A shell's centre is the mean energy of the middle 80% of its filled states, over all its element's atoms, and its marks are the means around their 10% and 90% points. Its count includes its share of the bonds, so a formally empty shell has one too.", "What a shell has below the lowest energy that is counted, as in the 2s bands of N, O and F, is left out, so its count can be short.", "Energies are from the Fermi level, and states are counted down to −12 eV. A shell may have gaps between its marks, so its centre is a mean and needn't be a level. Weight in a distant band can pull a mark far out, and the centre too.", "Densities of states are of both spins, and are converged to about 5%, except beside narrow peaks and in dips. Those at the Fermi level are averaged over about 0.1 eV, so beside a steep edge they take in its tail.", "The rest of the states lies in shells that aren't named, such as most elements' outer s, or in no orbital, as between the atoms. Most metals' empty p shells aren't projected on, so their neighbours' counts and shares take in part of that weight.", "The d shell of Ce is wide enough to take in part of the neighbours' states, so its weight in the filled states and at the Fermi level can be too high.", "These states are calculated without spin–orbit coupling, which would split Ce 4f and I 5p.", "The remaining notes are on the crystal's structure and ground state.", "r²SCAN leaves the 4f electron of trivalent Ce at the Fermi level, which can make an insulator a metal. A partly filled 4f shell has several states in r²SCAN, and a calculation can end in one that is up to 0.1 eV per atom above the lowest.", "Without a U, r²SCAN can turn an insulating oxide or halide with moments into a metal.", "r²SCAN can give a metal moments that are too large, or that the real one lacks, and can choose the wrong order."], "caution": "The crystal's structure or ground state is in some doubt; see the notes after the results.", "values": {"filled_shells": {"Ce 5d": {"electrons_per_atom": 1.3, "centre_eV": -4.43, "lower_mark_eV": -6.7, "upper_mark_eV": -1.9}, "Ce 4f": {"electrons_per_atom": 0.9, "centre_eV": -2.36, "lower_mark_eV": -4.5, "upper_mark_eV": -0.7}, "Cr 3d": {"electrons_per_atom": 4.0, "centre_eV": -2.38, "lower_mark_eV": -5.2, "upper_mark_eV": -0.6}, "I 5p": {"electrons_per_atom": 1.8, "centre_eV": -7.82, "lower_mark_eV": -8.5, "upper_mark_eV": -5.6}, "O 2p": {"electrons_per_atom": 4.8, "centre_eV": -3.81, "lower_mark_eV": -6.6, "upper_mark_eV": -1.7}}, "states_at_the_fermi_level_per_eV_per_atom": 0.16, "mean_states_per_eV_per_atom_in_ranges_from_the_fermi_level": {"−1.5 to 0 eV": 0.43, "−0.3 to 0 eV": 0.18, "0 to 0.3 eV": 0.16, "0 to 1.5 eV": 0.44}, "shares_at_the_fermi_level_percent": {"O 2p": 52, "Cr 3d": 13, "Ce 4f": 7, "Ce 5d": 2, "I 5p": 1, "the rest": 24}, "states_at_the_fermi_level_per_eV_per_atom_of_its_element": {"Ce 5d": 0.047, "Ce 4f": 0.13, "Cr 3d": 0.13, "I 5p": 0.01, "O 2p": 0.13}}, "structure": {"cell": {"a": 6.591, "b": 6.571, "c": 6.601}, "sites": [["Ce", "2a", 0, 0, 0], ["Cr", "4l", 0, 0.5, 0.2549], ["I", "2d", 0, 0, 0.5], ["O", "4g", 0.3244, 0, 0], ["O", "4h", 0.308, 0, 0.5], ["O", "8n", 0, 0.2021, 0.2769]], "relaxed_in": "r²SCAN", "starting_structure": "a calculated one from the Alexandria database"}, "ground_state": {"method": "r²SCAN", "program": "our DFT code", "energy_above_hull_meV_per_atom": 244, "magnetic_order": "antiferromagnetic", "kind_of_order_is_decided_in_this_method": false}, "notes_on_the_results": {"notes": ["Within 1.5 eV of the Fermi level the density of states, per eV and atom and averaged over about 0.1 eV, is highest (2.25) at +1.45 eV. Unaveraged, it is under 0.002, as in a gap or a very light band, from about +0.58 to +1.18 eV.", "The remaining notes are on the crystal's structure and ground state.", "The magnetic order is undecided, since the lowest states are too close to rank with confidence.", "The ground state's Fermi level lies about 0.6 eV below a gap of about 0.6 eV, with 2 holes between them for every 24 atoms."]}, "run_times": {"this_property": ["Our DFT code, r²SCAN single point with density of states (24 atoms, 192 k-points, 980-point k-mesh for the density of states, spin-polarised): 50 s on 16 vCPUs (AMD EPYC)."]}}